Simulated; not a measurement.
{"formula": "GeSi", "space_group": "F-43m", "property": "point defect", "of": {"defect": "C on Ge's site"}, "method": {"name": "HSE06 supercell at one k-point, with the atoms held where r²SCAN left them after a search in PBEsol, and corrected for its size", "program": "VASP 6.6.1, with our DFT code for the band gap and the permittivities, and pydefect 0.10.1 for the correction", "known_error": "This sort of defect wasn't checked systematically, but donors' levels deeper than 0.1 eV were 0.3 eV from measured ones on average, and anion vacancies' 0.5 eV."}, "notes": ["An electron that might trap itself beside it wasn't sought. Only the nearest neighbours are listed, so longer bonds may be left out."], "caution": "Some of these results are doubtful; see the notes after them.", "values": {"host_band_gap_eV": 1.1, "stable_charges": [0], "transition_levels": []}, "structure": {"cell": {"a": 5.545}, "sites": [["Ge", "4a", 0, 0, 0], ["Si", "4c", 0.25, 0.25, 0.25]], "relaxed_in": "r²SCAN", "starting_structure": "a calculated one from the Materials Project"}, "ground_state": {"method": "r²SCAN", "program": "our DFT code", "energy_above_hull_meV_per_atom": 13, "magnetic_order": "none"}, "notes_on_the_results": {"notes": ["Charges from +2 to −4 were calculated, in a supercell of 54 atoms whose images lie 11.8 Å apart. There, at one mean-value k-point, away from Γ, VASP relaxed 26 defect structures with PBEsol, and then, with r²SCAN, the best at each charge that the defect held. A relaxation stops, often at its first step in the second functional, once it is predicted to gain under 4 meV more in the first or 8 meV in the second, and that gain is counted. One that runs out of steps may have up to 50 meV left. The size correction (after Kumagai and Oba) uses a static permittivity of 13.0.", "VASP then ran HSE06 on two of the defect's structures and on the perfect cell, with the atoms held. Those are the states that were stable in r²SCAN or might become so, and the hybrid hasn't tested any other charge. The valence-band top is the perfect cell's highest level, moved by r²SCAN's step from its k-point to the true top, and the gap of 1.1 eV is HSE06's by our DFT code.", "The defect is neutral at every Fermi level, with no level found in the gap. No positive state was found to be stable in the gap. No negative state was found to be stable in the gap (though the crossing (0/−1) lies only 0.24 eV inside the conduction band).", "Counting from the valence-band top, the study from r²SCAN's energies, in the same gap, has no level in the gap.", "At a charge of 0, it has 4 Si at 2.04 Å, where Ge had 4 Si at 2.40 Å.", "Another form of this crystal is 5 meV per atom lower, so this one may be unstable to a distortion that this supercell can't hold.", "The remaining notes are on the crystal's structure and ground state.", "At its size, the gap in r²SCAN is typically 20 to 40% too narrow, by our tests, and can be under half the real one."]}, "run_times": {"this_property": ["Our DFT code, r²SCAN single point (2 atoms, 6×6×6 k-mesh): 2 s on 4 vCPUs (AMD EPYC 9R05).", "Our DFT code, HSE06 single point with band energies (2 atoms, 7×7×7 k-mesh, bands at 2 k-points): 6 s on 16 vCPUs (AMD EPYC).", "Our DFT code, r²SCAN single point with band energies (2 atoms, 432 k-points, bands at 4 k-points): 3 s on 4 vCPUs (Intel Xeon 6975P-C).", "Our DFT code, r²SCAN DFPT Γ-point phonons, permittivity and Born charges with their ground state (2 atoms, 7×7×7 k-mesh, 10×10×10 k-mesh for the density and further k-points of its own for the field's response): 12 s on 4 vCPUs (Intel Xeon 6975P-C).", "pydefect, finite-size charge corrections, 31 runs: 2 to 3 s each on 4 vCPUs, summing to 65 s.", "Its runs, timed or not, include those on the perfect crystal, and the semilocal search for the defect's structures."]}}